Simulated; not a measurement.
{"formula": "FeRh", "space_group": "Pm-3m", "property": "magnetic ground state among collinear orders", "method": {"name": "r²SCAN", "program": "dft", "known_error": "On metals of V to Ni other than oxides and halides in our tests, it told rightly whether a magnet has a net moment or is an antiferromagnet in 82 of 96, made strong magnets' net moments 14% too large on average, and gave moments to 13 of 22 that have no magnetic order. Its competing phases and elements may have used any of our builds. Put on one zero, their energies agreed within 0.13 meV per atom in nine of ten, but about one magnetic run in fifty ended in another state."}, "notes": ["The moments are spins alone, and a site's is that within a sphere whose radius is about 0.4 of its atom's shortest bond.", "Moments that are too large can reverse the polarisation's sign, as they do in iron.", "In our tests r²SCAN made most magnetic metals' net moments too large, a few by over half. A weak moment can be several times too large, and even a large one may not be real."], "caution": "Some of these results are doubtful; see the notes after them.", "structure": {"cell": {"a": 2.992}, "sites": [["Fe", "1a", 0, 0, 0], ["Rh", "1b", 0.5, 0.5, 0.5]], "relaxed_in": "r²SCAN", "starting_structure": "a calculated one from the Alexandria database"}, "values": {"magnetic_order": "ferromagnetic", "kind_of_order_is_decided_in_this_method": true, "net_moment_μB_per_formula_unit": 4.4, "magnetisation_T": 1.91, "site_moments_μB": {"Fe": 3.43, "Rh": 1.1}, "spin_polarisation_at_fermi_level_percent": -83, "list_of_orders": [{"order": "parallel spins", "energy_meV_per_magnetic_atom": 0}, {"order": "spins opposed in all of the Fe–Fe pairs at 2.99 Å and none at 4.23 Å", "energy_meV_per_magnetic_atom": 61}, {"order": "spins opposed in 1/6 of the Fe–Fe pairs at 2.99 Å and 1/3 at 4.23 Å", "energy_meV_per_magnetic_atom": 91}, {"order": "spins opposed in 1/3 of the Fe–Fe pairs at 2.99 Å and 2/3 at 4.23 Å", "energy_meV_per_magnetic_atom": 104}]}, "measured": ["The measured magnetic order of its Fe atoms is antiferromagnetic, with nearest Fe neighbours antiparallel and (111) planes ferromagnetic, by neutron scattering (quoted by Lee et al., arXiv:1104.5258, 2011).", "The measured ordered moment of its Fe atoms is 3.3 μB, in the antiferromagnetic phase, by neutron diffraction (quoted by Wolloch et al., arXiv:1608.04268, 2016).", "A real order can be non-collinear, or repeat over a longer distance than any of the few arrangements that are calculated.", "An ordered moment that is measured by neutrons includes the orbital part, and in an antiferromagnet is lowered by zero-point fluctuations of the spins, while a calculated one is the spin within a sphere.", "Measured: ordered moment 3 μB (CsCl structure, for Fe, neutron scattering).", "Measured: ordered moment 0.9 μB (CsCl type, for Rh, ferromagnetic phase, neutron diffraction).", "Measured: ordered moment 3.1 μB (ordered, for Fe, ferromagnetic phase, approximate).", "Measured: ordered moment 0.9 μB (CsCl type, for Rh, ferromagnetic state above the metamagnetic transition).", "Measured: ordered moment 3.3 μB (for Fe, neutron diffraction).", "Measured: ordered moment 0.9 μB (CsCl type, for Rh).", "Measured: saturation moment per atom 1.85 μB (CsCl-type, polycrystal, 52.0 at.% Rh; high-temperature ferromagnetic phase, extrapolated to 0 K, magnetization)."], "ground_state": {"method": "r²SCAN", "program": "dft", "energy_above_hull_meV_per_atom": 0}, "notes_on_the_results": {"notes": ["By their coarse meshes of k-points, the list's energies can be several meV off.", "The polarisation is averaged over about 0.1 eV, and is negative since it favours the minority spin.", "The crystal's relaxation began in space group Cmmm with 4 atoms in the primitive cell, and ended within 0.03 Å of the higher symmetry of space group Pm-3m.", "This is the lowest state found from 17 collinear starts. The list's distances and energies, per Fe, are from rougher runs with fewer k-points, on the structure relaxed from parallel spins. With the two compared states relaxed and with the full k-points, the best other state lies 56 meV per Fe higher. The list leaves out further states, from +167 up.", "The ground state leaves out spin–orbit coupling, which is strong on Rh, and can change or remove the moments, and with them the order and any gap."]}}